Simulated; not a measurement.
{"formula": "Pu3SeBr7", "space_group": "P3m1", "property": "effective masses", "method": {"name": "r²SCAN+rVV10 without spin–orbit coupling or phonons, as the bare bands' conductivity masses, averaged over each edge's carriers at 300 K", "program": "The DFT code and BoltzTraP2 26.3.1"}, "notes": ["A carrier's mass is the harmonic mean over directions.", "The distance to the next band is the least at one k-point, among the states within 0.1 eV of the edge.", "A density-of-states mass is that of one band with both spins which would hold as many carriers.", "The moments are held in their order, which a real crystal may have lost at 300 K. Another order, even of nearly the same energy, can halve or double a heavy mass.", "Values are capped at 50 mₑ. A heavier mass is only rough, and the interpolation's noise can make it far too light.", "In reality an actinide's 5f bands are much changed by spin–orbit coupling and by correlation, which are left out, so the figures for any edge that is made of them are only a rough guide.", "The remaining notes are on the crystal's structure and ground state.", "A partly filled 5f shell has several states in r²SCAN, and a calculation can end in one that is up to 0.1 eV per atom above the lowest, with another gap and another ranking of the magnetic orders.", "r²SCAN puts the filled 5f levels of plutonium too high and the empty ones too low, so the real gap may be much wider than r²SCAN's, as it was by 1.5 to 2 eV in our tests of three dioxides.", "With spin–orbit coupling a gap in r²SCAN+rVV10 is usually too narrow, so it needn't be nearer the real one than the gap without.", "r²SCAN+rVV10 can choose the wrong magnetic order, or give one to a crystal that really has none."], "caution": "Some of these results are doubtful; see the notes after them.", "values": {"electron_mass_mₑ": 33, "electron_masses_by_direction_mₑ": {"in the ab plane": 33, "along c": 33}, "electron_density_of_states_mass_mₑ": 12, "effective_density_of_conduction_states_at_300_K_per_cm3": 1.1e+21, "conduction_bottom_at": "H", "distance_to_the_next_conduction_band_of_its_spin_eV": 0.0, "distance_to_the_conduction_bottom_of_the_other_spin_eV": 1.67, "hole_mass_mₑ": "over 50", "hole_masses_by_direction_mₑ": {"in the ab plane": "over 50", "along c": "over 50"}, "hole_density_of_states_mass_mₑ": 21, "effective_density_of_valence_states_at_300_K_per_cm3": 2.4e+21, "valence_top_at": "A", "distance_to_the_next_valence_band_of_its_spin_eV": 0.0, "distance_to_the_valence_top_of_the_other_spin_eV": 1.33}, "structure": {"cell": {"a": 8.504, "c": 6.249}, "sites": [["Pu", "3d", 0.1621, 0.8379, 0], ["Se", "1a", 0, 0, 0.2402], ["Br", "1b", "1/3", "2/3", 0.7383], ["Br", "3d", 0.4933, 0.5067, 0.2445], ["Br", "3d", 0.8378, 0.1622, 0.7442]], "relaxed_in": "r²SCAN+rVV10", "starting_structure": "a calculated one from the Alexandria database"}, "ground_state": {"method": "r²SCAN+rVV10", "program": "dft", "energy_above_hull_meV_per_atom": 75, "magnetic_order": "ferromagnetic", "kind_of_order_is_decided_in_this_method": false}, "notes_on_the_results": {"notes": ["Holes, whose edge lies at A: 170 mₑ in the ab plane and 450 along c, with a harmonic mean of 210. Their density-of-states mass, that of one band with both spins which would hold as many carriers as all their valleys do, is 21.0 mₑ. At the edge's own wavevector, the next band of its spin lies 0.02 eV lower. Among the states within 0.1 eV of the edge, that vertical distance falls to zero. The other spin's edge lies about 1.33 eV lower.", "The gap of these bands, 0.89 eV, is well under HSE06's, 2.93, so their edges may be other states than the real ones, or have other shapes.", "A check of the slopes at some points suggests that the interpolation makes the holes about 9% too heavy.", "The remaining notes are on the crystal's structure and ground state.", "The ground state's moments on plutonium are the spins alone, without the orbital moments that spin–orbit coupling brings. The real moments on plutonium, and their order, may be quite different, or they may vanish.", "The magnetic order is undecided, since the lowest states are too close to rank with confidence."], "on_the_method": {"known_error": "We have no test on magnets or on bands as narrow as its electrons' and holes', whose masses depend strongly on the functional, and whose real carriers often hop as small polarons."}}, "run_times": {"this_property": ["r²SCAN+rVV10 single point with band energies, 4 runs (11 atoms, 150 k-points, spin-polarised): from 2.7 min (bands at 26 k-points) to 4.2 min (bands at 320 k-points) on 16 vCPUs (Intel Xeon), summing to 14 min.", "BoltzTraP2, band interpolation and Boltzmann transport (11 atoms, 15 bands, 44 irreducible k-points): 4 s on 4 vCPUs (AMD EPYC).", "Together these used 3.7 vCPU-hours."]}}